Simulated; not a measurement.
{"material": "Two layers of CdI₂-type CaBr₂, parallel", "series": ["One layer on CdI₂-type CaBr₂, parallel, on a common lattice: the upper layer changes", "CdI₂-type CaBr₂ on one layer, parallel, on a common lattice: the lower layer changes", "Bilayers of one compound, octahedral (T), with a centre of inversion: the compound changes"], "method": "Plane-wave PAW DFT in VASP, with static nuclei and a dipole correction, for a free-standing stack. It's relaxed in r²SCAN+rVV10 at 380 eV and 9×9 k-points, and again in each of rev-vdW-DF2, optB86b-vdW and LDA, on that method's own lattice. The lattice is the lone layer's. HSE06-D3(BJ) gives single points on the r²SCAN+rVV10 structures, at 350 eV and 6×6 k-points. Levels are generalised Kohn–Sham ones, on the mesh and the lines of symmetry, or for HSE06 on its mesh and at the main method's edges and valleys. Spin–orbit coupling is left out unless it's named, and starts with spin were tried in r²SCAN+rVV10. Each layer's type of structure is assumed, and it may never have been made in that form. The whole upper layer is shifted along the cell's long diagonal, and at each shift only its mean place in the plane is held. Each stacking keeps its symmetry, which in the hollows is threefold. Barriers and stresses are read from a Fourier series through those energies and slopes. Real bilayers switch by moving their walls, so the barrier gives no coercive field. The FFT grids are set by hand, so that compared runs share them, and VASP warns wherever one is under its accurate size.", "definitions": "In the eclipsed stacking the facing anions lie over each other, and the hollow ones are a third and two thirds of the cell's long diagonal from it. A stacking's letters are its planes' sites from the bottom, with capitals for the anions and a space between layers. Two layers are parallel if the sites run the same way from the first plane of each to its second. The binding energy is against the layers alone on the same lattice, per area of one interface, and a spacing is between the facing planes of atoms.", "known_errors": ["Against measurements, r²SCAN+rVV10's mean absolute error, as a share of their mean, is 16% for the steps of BN's and four dichalcogenides' parallel stacks of 2 to 6 layers (chiefly Wang et al., arXiv:2108.07659, and Cao et al., arXiv:2407.20303; 14 values, mostly too low; 18% in changes between like cases, with 13 of 16 the right way; mark met); 2.8% for a BN bilayer's steps up to 1.7 GPa (arXiv:2609.30491; 5 values, mostly too high; 13% in changes between like cases, with 10 of 10 the right way; mark met); 6% for the splittings at K between the layers of WSe₂ (2 values; 36% in changes between like cases, with 1 of 1 the right way; mark met); 7% for bilayers' shear modes (10 values, mostly too low; 29% in changes between like cases, with 4 of 4 the right way; mark met); 6% for their breathing modes (7 values, mostly too low; 48% in changes between like cases, with 5 of 5 the right way; mark met); 51% for a shear wall's width in WS₂ (Weston et al., arXiv:1911.12664, who don't define it; 1 value, too high; mark missed); 0.3% for hexagonal layers' lattice constants, against their bulk crystals' (11 values, mostly too high; 2.2% in changes between like cases, with 53 of 53 the right way; mark met); 1.6% for the distances between layers' middles, against their bulk crystals' (13 values, mostly too high; 3.4% in changes between like cases, with 67 of 67 the right way; mark met). The marks are our own, and were set beforehand.", "Barriers and binding energies weren't checked against measurements. In an early sample of these bilayers, the bridge's energy differs from the RPA's by 6% (40 cases, and 30% at worst) in r²SCAN+rVV10, and by 77% (40 cases, mostly above, and 124% at worst) in HSE06-D3(BJ). Neither the RPA nor HSE06-D3(BJ) has its own spacings, on which that energy depends steeply.", "The LDA has no long-range dispersion. Its binding energies in an early sample of bilayers differ from r²SCAN+rVV10's by 34% (144 cases, mostly below, and 50% at worst).", "In an early sample, Quantum ESPRESSO differs from VASP by 7% (47 cases, mostly below, and at worst −9.9 against +1.9 mV) in the step, and 11% (56 cases, mostly below, and 18% at worst) in the bridge's energy. Each such percentage is the sum of the differences' sizes over the sum of the values'. A later case can differ by more than the sample's worst.", "A Janus layer's own step differs between the codes through Quantum ESPRESSO's potentials, which were made for PBE. In one MoSSe layer its step is 11% under VASP's with PseudoDojo's and 5% over with SG15's, while harder potentials move VASP's by under 2%.", "Band edges and gaps weren't checked against measurements. These methods' gaps, HSE06's included, are usually under a free layer's quasiparticle gap."], "layers_from_the_bottom": [{"layer": "CdI₂-type CaBr₂", "structure": "octahedral (T)", "r²SCAN+rVV10": {"own_lattice_constant_A": 4.223, "strain_percent": 0.0, "size_of_its_own_step_V": 0.0}}], "symmetry": "The pair has a centre of inversion at every shift, so no stacking has a dipole, and it isn't a sliding ferroelectric.", "lattice_constant_A": {"r²SCAN+rVV10": 4.223, "rev-vdW-DF2": 4.216, "optB86b-vdW": 4.204, "LDA": 4.115}, "binding_energy_in_the_lower_hollow_meV_per_A2": {"r²SCAN+rVV10": 9.51, "LDA": 6.88}, "stackings": {"first hollow": {"sites": "AbC AbC", "spacing_A": {"r²SCAN+rVV10": 3.157, "rev-vdW-DF2": 3.147, "optB86b-vdW": 3.138, "LDA": 2.98}, "upward_force_left_on_the_upper_layer_eV_per_A_per_cell": {"HSE06-D3(BJ)": -0.053}, "shear_mode_of_rigid_layers_per_cm": {"r²SCAN+rVV10": 15.2, "rev-vdW-DF2": 14.8, "optB86b-vdW": 15.2, "LDA": 16.1}, "breathing_mode_of_rigid_layers_per_cm": {"r²SCAN+rVV10": 29.2, "rev-vdW-DF2": 28.8, "optB86b-vdW": 29.6, "LDA": 31.7}, "gap_eV": {"r²SCAN+rVV10": 5.277, "rev-vdW-DF2": 4.664, "rev-vdW-DF2 with spin–orbit coupling": 4.557, "optB86b-vdW": 4.7, "LDA": 4.438, "HSE06": 6.112}, "valence_and_conduction_edges_against_the_vacuum_above_eV": {"r²SCAN+rVV10": [-7.807, -2.53], "rev-vdW-DF2": [-7.567, -2.903], "rev-vdW-DF2 with spin–orbit coupling": [-7.458, -2.902], "optB86b-vdW": [-7.543, -2.842], "LDA": [-7.542, -3.105], "HSE06": [-8.273, -2.161]}, "their_places": {"r²SCAN+rVV10": ["0.22 of the way from Γ to M, with 50% and 50% on the layers from the bottom", "M, with 50% and 50% on the layers from the bottom"], "rev-vdW-DF2 with spin–orbit coupling": ["0.14 of the way from Γ to M, with 50% and 50% on the layers from the bottom", "M, with 50% and 50% on the layers from the bottom"], "HSE06": ["0.22 of the way from Γ to M, with 50% and 50% on the layers from the bottom", "M, with 50% and 50% on the layers from the bottom"]}}, "second hollow": {"sites": "AbC BcA", "energy_over_the_first_hollow_meV_per_cell": {"r²SCAN+rVV10": -2.51, "rev-vdW-DF2": -0.54, "optB86b-vdW": -0.69, "LDA": -1.26, "HSE06-D3(BJ)": -1.12}, "spacing_A": {"r²SCAN+rVV10": 3.155, "rev-vdW-DF2": 3.155, "optB86b-vdW": 3.143, "LDA": 2.985}, "upward_force_left_on_the_upper_layer_eV_per_A_per_cell": {"HSE06-D3(BJ)": -0.049}, "shear_mode_of_rigid_layers_per_cm": {"r²SCAN+rVV10": 15.6, "rev-vdW-DF2": 14.8, "optB86b-vdW": 15.3, "LDA": 16.3}, "breathing_mode_of_rigid_layers_per_cm": {"r²SCAN+rVV10": 29.5, "rev-vdW-DF2": 28.7, "optB86b-vdW": 29.5, "LDA": 31.7}, "gap_eV": {"r²SCAN+rVV10": 5.261, "rev-vdW-DF2": 4.65, "rev-vdW-DF2 with spin–orbit coupling": 4.542, "optB86b-vdW": 4.681, "LDA": 4.407, "HSE06": 6.094}, "valence_and_conduction_edges_against_the_vacuum_above_eV": {"r²SCAN+rVV10": [-7.81, -2.549], "rev-vdW-DF2": [-7.572, -2.922], "rev-vdW-DF2 with spin–orbit coupling": [-7.463, -2.921], "optB86b-vdW": [-7.547, -2.866], "LDA": [-7.545, -3.138], "HSE06": [-8.276, -2.182]}, "their_places": {"r²SCAN+rVV10": ["0.20 of the way from Γ to K, with 50% and 50% on the layers from the bottom", "M, with 50% and 50% on the layers from the bottom"], "rev-vdW-DF2 with spin–orbit coupling": ["0.12 of the way from Γ to K, with 50% and 50% on the layers from the bottom", "M, with 50% and 50% on the layers from the bottom"], "HSE06": ["0.20 of the way from Γ to K, with 50% and 50% on the layers from the bottom", "M, with 50% and 50% on the layers from the bottom"]}}, "bridge": {"sites": "midway between the hollows", "energy_over_the_first_hollow_meV_per_cell": {"r²SCAN+rVV10": 13.6, "LDA": 13.89, "HSE06-D3(BJ)": 20.72}, "spacing_A": {"r²SCAN+rVV10": 3.307, "LDA": 3.14}, "upward_force_left_on_the_upper_layer_eV_per_A_per_cell": {"HSE06-D3(BJ)": -0.051}}, "eclipsed": {"sites": "AbC CaB", "energy_over_the_first_hollow_meV_per_cell": {"r²SCAN+rVV10": 60.97, "LDA": 51.35, "HSE06-D3(BJ)": 91.41}, "spacing_A": {"r²SCAN+rVV10": 3.897, "rev-vdW-DF2": 3.848, "optB86b-vdW": 3.826, "LDA": 3.715}, "upward_force_left_on_the_upper_layer_eV_per_A_per_cell": {"HSE06-D3(BJ)": -0.044}}}, "sliding_between_the_hollows": {"methods_agree_on_the_lower_hollow": "yes", "barrier_from_the_lower_hollow_meV_per_cell": {"r²SCAN+rVV10": 16.14, "LDA": 15.15}, "barrier_from_the_lower_hollow_meV_per_A2": {"r²SCAN+rVV10": 1.045, "LDA": 1.033}, "barrier_from_the_higher_hollow_meV_per_cell": {"r²SCAN+rVV10": 13.63, "LDA": 13.9}, "largest_shear_stress_out_of_the_lower_hollow_MPa": {"r²SCAN+rVV10": 214.0, "LDA": 222.0}}, "r²SCAN+rVV10_along_the_long_diagonal": {"shift_from_the_eclipsed_stacking_A": [0.0, 1.219, 2.438, 3.048, 3.657, 4.267, 4.876, 6.096], "energy_meV_per_cell": [60.97, 41.15, 0.0, 8.35, 13.6, 6.68, -2.51, 40.61], "spacing_A": [3.897, 3.619, 3.157, 3.241, 3.307, 3.239, 3.155, 3.618]}, "r²SCAN+rVV10_structure_in_the_second_hollow": {"cell_A": [[3.6573, -2.1115, 0.0], [3.6573, 2.1115, 0.0], [0.0, 0.0, 24.0]], "fractional_positions": {"Br": "0.0000 0.0000 0.3037; 0.6667 0.6667 0.4343; 0.3333 0.3333 0.5657; 0.0000 0.0000 0.6963", "Ca": "0.3333 0.3333 0.3690; 0.6667 0.6667 0.6310"}}, "run_times": ["r²SCAN+rVV10 relaxation in VASP, 6 runs (3 to 6 atoms): 71 to 532 s each on 8 vCPUs (AMD EPYC, Intel Xeon).", "r²SCAN+rVV10 relaxation in VASP, 6 runs (6 atoms): 217 to 463 s each on 16 vCPUs (AMD EPYC, Intel Xeon).", "r²SCAN+rVV10 single point and bands in VASP, 2 runs (6 atoms): 169 to 239 s each on 16 vCPUs (AMD EPYC).", "r²SCAN+rVV10 single points in VASP, 2 runs (6 atoms): 612 to 794 s each on 8 vCPUs (AMD EPYC, Intel Xeon).", "rev-vdW-DF2 relaxation in VASP, 10 runs (3 to 6 atoms): 37 to 426 s each on 8 vCPUs (AMD EPYC, Intel Xeon).", "rev-vdW-DF2 single point and bands in VASP, 2 runs (6 atoms): 144 to 148 s each on 8 vCPUs (AMD EPYC).", "rev-vdW-DF2 single point and bands with spin–orbit coupling in VASP, 2 runs (6 atoms): 395 to 470 s each on 16 vCPUs (AMD EPYC).", "rev-vdW-DF2 single points in VASP, 2 runs (6 atoms): 228 to 242 s each on 8 vCPUs (AMD EPYC).", "optB86b-vdW relaxation in VASP, 10 runs (3 to 6 atoms): 62 to 340 s each on 8 vCPUs (AMD EPYC, Intel Xeon).", "optB86b-vdW single point and bands in VASP, 2 runs (6 atoms): 115 to 140 s each on 8 vCPUs (AMD EPYC).", "optB86b-vdW single points in VASP, 2 runs (6 atoms): 217 to 268 s each on 8 vCPUs (AMD EPYC).", "LDA relaxation in VASP, 10 runs (3 to 6 atoms): 26 to 327 s each on 8 vCPUs (AMD EPYC, Intel Xeon).", "LDA single point and bands in VASP, 2 runs (6 atoms): 104 s each on 8 vCPUs (AMD EPYC).", "LDA single points in VASP, 2 runs (6 atoms): 195 to 226 s each on 8 vCPUs (AMD EPYC).", "HSE06-D3(BJ) single point in VASP, 4 runs (6 atoms): 263 to 497 s each on 32 vCPUs (AMD EPYC, Intel Xeon).", "r²SCAN+rVV10 single points with spin in VASP, 2 runs (6 atoms): 713 to 785 s each on 8 vCPUs (AMD EPYC).", "r²SCAN+rVV10 single points of the layers, together and alone, in VASP, 2 runs (6 atoms): 271 to 415 s each on 8 vCPUs (AMD EPYC)."]}